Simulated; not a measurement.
{"formula": "Mg2Ag4In3", "space_group": "R-3m", "property": "Bader charges", "method": {"name": "r²SCAN, with Bader's analysis of the density", "program": "our DFT code", "known_error": "In our tests on over 100 crystals, our DFT code's and VASP's mean charges of an element differed by 0.01 e in the median, and by about 0.3 e at most, in perchlorates, where our DFT code's match a calculation with all the electrons."}, "notes": ["Sites are numbered by element in the order of the structure's list, and are given only where an element's atoms differ by 0.05 e or more.", "A Bader charge is not an oxidation state: in a salt it's usually smaller, and in an alloy it also counts how the atoms share the space.", "Our own script averages the atoms' charges, and gives any maximum of the density on a bond between two like atoms of a non-metal or metalloid to those atoms.", "Electrons between the atoms, as in an electride, count as an atom's unless the density has a maximum there."], "values": {"mean_charges_e": {"Mg": 1.56, "Ag": -0.86, "In": 0.1}, "charges_of_unlike_sites_e": {"Ag1": -0.92, "Ag2": -0.79, "In1": 0.04, "In2": 0.13}, "mean_basin_volumes_Å3": {"Mg": 6.8, "Ag": 24.3, "In": 23.8}}, "structure": {"cell": {"a": 4.697, "c": 28.611}, "sites": [["Mg", "6c", 0, 0, 0.401], ["Ag", "6c", 0, 0, 0.0983], ["Ag", "6c", 0, 0, 0.2952], ["In", "3a", 0, 0, 0], ["In", "6c", 0, 0, 0.1954]], "relaxed_in": "r²SCAN", "starting_structure": "a calculated one from the Alexandria database"}, "ground_state": {"method": "r²SCAN", "program": "our DFT code", "energy_above_hull_meV_per_atom": 8, "magnetic_order": "none"}, "notes_on_the_results": {"notes": ["The remaining notes are on the crystal's structure and ground state.", "The crystal's relaxation began in space group P-1 with 9 atoms in the primitive cell, and ended within 0.03 Å of the higher symmetry of space group R-3m."]}, "run_times": {"this_property": ["Our DFT code, r²SCAN single point with Bader charges (9 atoms, 528 k-points): 25 s on 16 vCPUs (AMD EPYC)."]}}